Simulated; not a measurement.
{"formula": "MgGa2Sn", "space_group": "P4/mmm", "property": "plasma frequency and Fermi velocity", "method": {"name": "r²SCAN", "program": "The DFT code and BoltzTraP2 26.3.1", "known_error": "In our tests on 28 metals, its plasma frequencies missed the measured ones by 13% in the median and were mostly too high, most of all in the magnets Fe and FeSn, at 1.7 and 2.6 times the measured."}, "notes": ["BoltzTraP2 interpolated the bands from 3840 irreducible k-points. The sums over the Fermi surface are at 300 K, without spin–orbit coupling. The plasma frequency is Drude's, unscreened. All electrons are taken to have one mean free path λ, which isn't calculated. Correlations that make electrons heavier are left out.", "The remaining notes are on the crystal's structure and ground state.", "r²SCAN puts grey tin, the reference for Sn, about 0.1 eV per atom too far below white tin, the metal (against the real difference in Mehl et al., arXiv:2010.07168). So a metal's formation energy can be about 0.1 eV too high for each Sn atom, as our fit to measured intermetallics also finds, with a wide scatter. That changes its energy above the hull only where elemental Sn is a competing phase."], "structure": {"cell": {"a": 4.447, "c": 4.157}, "sites": [["Mg", "1a", 0, 0, 0], ["Ga", "2e", 0, 0.5, 0.5], ["Sn", "1c", 0.5, 0.5, 0]], "relaxed_in": "r²SCAN", "starting_structure": "a calculated one from the Alexandria database"}, "values": {"plasma_frequency_eV": 9.66, "rms_fermi_velocity_1e5_m_per_s": 13.5, "resistivity_times_mean_free_path_1e-16_ohm_m2": 7.38, "lowest_plasma_frequency_eV": 9.55, "highest_plasma_frequency_eV": 9.89, "resistivity_times_mean_free_path_along_best_axis_1e-16_ohm_m2": 7.25, "resistivity_times_mean_free_path_along_worst_axis_1e-16_ohm_m2": 7.45}, "ground_state": {"method": "r²SCAN", "program": "dft", "energy_above_hull_meV_per_atom": 146, "magnetic_order": "none"}, "notes_on_the_results": {"notes": ["The plasma frequency is 9.55 eV in the ab plane and 9.89 along c, with a root mean square of 9.66. On their own k-mesh, these sums have 0.40 states per eV and atom at the Fermi level.", "The resistivity times λ is 7.45 × 10⁻¹⁶ Ω m² in the ab plane and 7.25 along c, with a harmonic mean of 7.38."]}, "run_times": {"this_property": ["r²SCAN single point with band energies, 7 runs (4 atoms, 588 k-points): from 7 s (bands at 100 k-points) to 15 s (bands at 320 k-points) on 4 vCPUs (AMD EPYC), summing to 82 s.", "r²SCAN single point with band energies, 2 runs (4 atoms, 588 k-points): 9 s (bands at 1,496 k-points) and 17 s (bands at 3,840 k-points) on 16 vCPUs (AMD EPYC).", "BoltzTraP2, band interpolation and Boltzmann transport, 4 runs (4 atoms, 4 bands): from 8 s (231 irreducible k-points) to 20 s (1,496 irreducible k-points) on 4 vCPUs (AMD EPYC), summing to 47 s.", "BoltzTraP2, band interpolation and Boltzmann transport (4 atoms, 4 bands, 3,840 irreducible k-points): 68 s on 32 vCPUs (Intel Xeon).", "Together these used 52 vCPU-minutes."]}}